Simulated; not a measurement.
{"formula": "Na3HBrCl", "space_group": "P2_1/m", "property": "relaxed structure and formation energy", "method": {"name": "r²SCAN+rVV10", "program": "dft"}, "notes": ["The hull is built from a list of measured and predicted phases of these elements, in the same method. Most of those were relaxed by a learned potential and then loosely by DFT, which in a few left the potential's cell as it was.", "A label such as Na1 counts that element's sites, in the structure's order.", "The formation energy is relative to bcc Na, H₂ molecules, solid Br₂ and Cl₂ molecules.", "Our list of phases has no other structure of this formula, so none was compared.", "The gap in r²SCAN+rVV10 is typically 20 to 30% too narrow, by our tests."], "values": {"formation_energy_eV_per_atom": -1.321, "energy_above_hull_meV_per_atom": 95, "cohesive_energy_eV_per_atom": 2.74, "band_gap_eV": 3.08, "gap_is_direct": true, "least_direct_gap_eV": 3.08, "density_g_per_cm3": 2.13, "volume_Å3_per_atom": 24.1, "magnetic_order": "none", "dimensions_of_bonding": 3, "is_polar": false, "nearest_neighbours_Å": {"Na–H": 2.15, "Na–Cl": 2.71, "Na–Br": 2.91}, "neighbours": {"Na1": "3 Cl (1 at 2.71 and 2 at 2.75 Å) and 2 Br at 2.91 Å [NaCl₃Br₂ square pyramid]", "Na2": "3 H (2 at 2.15 and 1 at 2.27 Å), 1 Cl at 3.05 Å, 5 Na (2 at 3.15, 2 at 3.48 and 1 at 3.67 Å) and 2 Br at 3.68 Å [1 more Br at 3.81 Å]", "Na3": "1 H at 2.17 Å, 2 Cl at 2.84 Å and 3 Br at 3.00 Å [NaHCl₂Br₃ octahedron, angles 85 to 93°]", "H": "4 Na (2 at 2.15, 1 at 2.17 and 1 at 2.27 Å)", "Br": "7 Na (2 at 2.91, 3 at 3.00 and 2 at 3.68 Å)", "Cl": "6 Na at 2.71 to 3.05 Å"}, "lowest_mixture_of_other_formulas": [{"formula": "NaBr", "space_group": "Fm-3m", "share_of_atoms": 0.333, "formation_energy_eV_per_atom": -1.8, "structure_is_from": "the Materials Project"}, {"formula": "NaCl", "space_group": "Fm-3m", "share_of_atoms": 0.333, "formation_energy_eV_per_atom": -2.147, "structure_is_from": "the Materials Project"}, {"formula": "NaH", "space_group": "Fm-3m", "share_of_atoms": 0.333, "formation_energy_eV_per_atom": -0.3, "structure_is_from": "the Materials Project"}], "energy_above_that_mixture_meV_per_atom": 95}, "structure": {"cell": {"a": 8.096, "b": 4.062, "c": 8.862, "beta": 97.19}, "sites": [["Na", "2e", 0.0929, 0.25, 0.3555], ["Na", "2e", 0.3504, 0.25, 0.9735], ["Na", "2e", 0.6176, 0.25, 0.3403], ["H", "2e", 0.6141, 0.25, 0.0951], ["Br", "2e", 0.6579, 0.25, 0.6811], ["Cl", "2e", 0.1377, 0.25, 0.6639]], "relaxed_in": "r²SCAN+rVV10", "before_relaxation": {"source": "a calculated one from the Alexandria database", "space_group": "P2_1/m", "cell": {"a": 8.256, "b": 4.14, "c": 9.107, "beta": 97.9}, "sites": [["Na", "2e", 0.0934, 0.25, 0.3586], ["Na", "2e", 0.3549, 0.25, 0.9614], ["Na", "2e", 0.6137, 0.25, 0.3406], ["H", "2e", 0.6077, 0.25, 0.0991], ["Br", "2e", 0.6607, 0.25, 0.6784], ["Cl", "2e", 0.1377, 0.25, 0.6645]]}}, "notes_on_the_results": {"notes": ["DFT reaches this structure both by itself and after a learned potential has taken the relaxation's first steps. No distortion of lower symmetry was looked for, except any that an order of spins or orbitals brings, so the crystal may be unstable against one.", "Through its 2 Br and 3 Cl, Na1 shares edges with 9 Na, and corners with 9 Na (Na–Cl/Br–Na 111 to 175°). Through its 3 H, 2 Br and 1 Cl, Na2 shares a face with 1 Na, edges with 7 Na, and corners with 9 Na (Na–Cl/Br–Na 110 to 154°). Through its 1 H, 3 Br and 2 Cl, Na3 shares a face with 1 Na, edges with 10 Na, and corners with 8 Na (Na–Br/Cl–Na 110 to 175°).", "No moments survive from a start with parallel spins.", "The band gap is direct, at a point near k = (0.24, 0, −0.18). The valence bands are as high at the zone-boundary point k = (0.5, 0, −0.5), to within 0.01 eV. Here k is in the reciprocal axes of the conventional cell."], "on_the_method": {"known_error": "On compounds with a large volume per atom in our tests, it missed measured formation enthalpies by 0.06 eV per atom and volumes by 1.7% on average. Its competing phases and elements may have used any of our builds. Put on one zero, their energies agreed within 0.13 meV per atom in nine of ten, but about one magnetic run in fifty ended in another state."}}, "run_times": {"relaxation_and_ground_state": ["The learned potential PET-MAD, first guess at the structure, which DFT may not use (12 atoms): 16 s on 4 vCPUs (AMD EPYC).", "r²SCAN+rVV10 single point, 2 runs (12 atoms, 36 k-points, spin-polarised): 15 to 16 s each on 4 vCPUs (Intel Xeon).", "r²SCAN+rVV10 single point (12 atoms, 140 k-points): 8 s on 16 vCPUs (Intel Xeon).", "r²SCAN+rVV10 relaxation, 2 runs (12 atoms): 4 s (24 k-points, 4 steps) and 14 s (36 k-points, 7 steps) on 16 vCPUs.", "r²SCAN+rVV10 single point with band energies (12 atoms, 36 k-points, bands at 92 k-points): 6 s on 16 vCPUs (Intel Xeon).", "r²SCAN+rVV10 single point with band energies (12 atoms, 36 k-points, bands at 29 k-points): 15 s on 4 vCPUs (Intel Xeon).", "Together these used 13 vCPU-minutes."]}}